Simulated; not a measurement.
{"formula": "WO3", "space_group": "P-1", "property": "pair of antisites", "of": {"defect": "O and W on each other's sites", "charge": 0}, "method": {"name": "r²SCAN supercell, relaxed in a fixed cell", "program": "dft", "known_error": "It wasn't checked against measurement; in seven tests a larger cell changed it by up to 0.34 eV, and may change it by more where the two atoms aren't neighbours or leave their sites."}, "notes": ["Those differ slightly, which adds to the error of any difference between the runs, and can by itself fail a check.", "Only the neutral defect was calculated, though in a crystal with a gap a charged one may cost less.", "An element's sites are numbered in the order in which the structure lists them.", "The values leave out spin–orbit coupling.", "The remaining notes are on the crystal's structure and ground state.", "The gap in r²SCAN is typically 20 to 30% too narrow, by our tests."], "values": {"energy_to_exchange_two_nearby_atoms_eV": null}, "structure": {"cell": {"a": 7.361, "b": 7.525, "c": 7.734, "alpha": 89.02, "beta": 89.31, "gamma": 89.33}, "sites": [["W", "2i", 0.2429, 0.022, 0.284], ["W", "2i", 0.2488, 0.5244, 0.2167], ["W", "2i", 0.2514, 0.5292, 0.7192], ["W", "2i", 0.257, 0.0267, 0.7815], ["O", "2i", -0.0001, 0.9667, 0.2828], ["O", "2i", 0.0019, 0.4663, 0.7805], ["O", "2i", 0.2178, 0.5351, 0.4947], ["O", "2i", 0.2154, 0.0342, 1.0052], ["O", "2i", 0.2169, 0.2586, 0.276], ["O", "2i", 0.214, 0.7588, 0.7693], ["O", "2i", 0.2855, 0.7589, 0.2246], ["O", "2i", 0.2835, 0.2585, 0.731], ["O", "2i", 0.2823, 0.488, 0.9947], ["O", "2i", 0.2843, 0.9871, 0.5054], ["O", "2i", 0.4979, 0.4655, 0.282], ["O", "2i", 0.4996, 0.0331, 0.2153]], "relaxed_in": "r²SCAN", "starting_structure": "a measured one from the Crystallography Open Database"}, "ground_state": {"method": "r²SCAN", "program": "dft", "energy_above_hull_meV_per_atom": 0, "magnetic_order": "none"}, "notes_on_the_results": {"notes": ["Its energy isn't settled. Of the 7 atoms over 5.1 Å away, it moves 4 by more than the 0.5 Å that is allowed. The largest such move is O's 0.75 Å, so the supercell may be too small for it, or the crystal unstable. A pair that lies 0.09 eV above the cheapest fails a check. Of the 8 atoms over 5.2 Å away, it moves 4 by more than the 0.5 Å that is allowed. The largest such move is O's 0.68 Å, so the supercell may be too small for it, or the crystal unstable. With both atoms back on their own sites, the supercell doesn't return to the crystal's state, but stays 0.43 eV above it. In a supercell of 64 atoms that repeats every 10.5 Å, the calculation gave 7.82 eV for the exchange of O2–W4 (3.78 Å). That is after 0.05 eV was taken off, by an estimate, for electrons or holes that crowd the bands. Relaxed again without the swap, the supercell stays 0.15 eV above the undistorted crystal, so the swap is set against the undistorted one, with only 0.05 eV taken off for that. The cell's net moment changed by 0.30 μB. A lone swap's energy in this crystal may be very different, so nothing here counts as a value. A learned potential (PET-OMat) finds the crystal itself ready to distort, which may be its own error, so DFT started from the undistorted crystal. Other minima weren't looked for, and one may be lower."]}, "run_times": {"this_property": ["The learned potential PET-OMat, relaxations of a supercell with an antisite pair, 2 runs (64 atoms): 4.8 min (76 defect positions) and 4.9 min (73 defect positions) on 16 vCPUs (Intel Xeon).", "r²SCAN relaxation in a fixed cell, 151 runs (64 atoms, 8 k-points): from 34 s (8 steps) to 8.2 min (52 steps) on 16 vCPUs, summing to 6.5 h.", "r²SCAN single point, 273 runs: from 10 s (32 atoms, 54 k-points) to 99 s (64 atoms, 8 k-points, spin-polarised) on 16 vCPUs, summing to 2.9 h.", "r²SCAN single point (32 atoms, 16 k-points): 14 s on 4 vCPUs (AMD EPYC).", "r²SCAN single point, 5 runs (64 atoms, 8 k-points, spin-polarised): 75 s to 1.7 min each on 16 vCPUs (AMD EPYC), summing to 7.2 min.", "r²SCAN relaxation in a fixed cell, unconverged, 2 runs (64 atoms, 8 k-points, 60 steps): 3.8 to 4.4 min each on 16 vCPUs (AMD EPYC).", "Together these used 156 vCPU-hours.", "Its runs, timed or not, include those on the perfect crystal."]}}